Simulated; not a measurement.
{"formula": "Y4PSeS2", "space_group": "P2/m", "property": "optical response and colour of a metal", "method": {"name": "r²SCAN", "program": "dft", "known_error": "In our tests on 21 metals, its reflectance near 633 nm missed the measured one by 4 percentage points in the median, but by 19 to 28 in copper, TiN and AuAl₂, and in an earlier test by 38 in VN."}, "notes": ["The spectrum is that of independent particles, without local fields or spin–orbit coupling. The free electrons' damping isn't calculated, but taken as 0.1 eV. The transitions between bands are smeared by 0.1 eV, and their lifetimes, which would smooth peaks and dips, are left out.", "A reflectance is a flat surface's at normal incidence, and the colour is that of its mirror reflection in daylight. They and ε are means over polarisations. The film is free-standing and has that mean ε, and the sunlight is AM1.5G. The sphere is far smaller than the wavelength, and a value for a range is a mean over photon energy. The dip is the lowest clear local minimum from 390 to 750 nm, and its place is only rough.", "The lowest plasmon is taken as the first energy at which ε₁ rises through zero with an ε₂ under 2, or under 5 if that zero is sharp. The strongest peak of energy loss can lie far higher."], "structure": {"cell": {"a": 6.858, "b": 3.973, "c": 6.937, "beta": 109.38}, "sites": [["Y", "2m", 0.258, 0, 0.768], ["Y", "2n", 0.2477, 0.5, 0.2358], ["P", "1a", 0, 0, 0], ["Se", "1f", 0, 0.5, 0.5], ["S", "1e", 0.5, 0.5, 0], ["S", "1g", 0.5, 0, 0.5]], "relaxed_in": "r²SCAN", "starting_structure": "a calculated one from the Alexandria database"}, "values": {"unscreened_plasma_energy_of_free_electrons_eV": 4.65, "least_unscreened_plasma_energy_over_polarisations_eV": 3.91, "polarisation_of_plasmon_and_onset": "in the direction in which the crystal conducts best", "lowest_plasmon_eV": 2.34, "interband_onset_eV": null, "width_of_clear_window_above_plasmon_eV": 0.0, "reflectance_percent": {"450 nm": 12, "550 nm": 30, "633 nm": 65, "650 nm": 69}, "permittivity_at_633_nm": {"ε1": -3.5, "ε2": 2.3}, "dip_in_reflectance": {"wavelength_nm": 490, "reflectance_percent": 9}, "interband_ε2": {"0.5 eV": 22, "0.75 eV": 14, "1 eV": 17, "1.25 eV": 7.4, "1.5 eV": 4.0, "2 eV": 1.9, "3 eV": 2.6, "5 eV": 5.7}, "plasmonic_quality_−ε1/ε2_at_633_nm": 1.5, "colour_CIELAB": {"L*": 65, "a*": 30, "b*": 42, "C*": 52}, "sunlight_absorbed_by_an_opaque_piece_percent": 40, "daylight_through_a_10_nm_film_percent": 81, "width_of_hyperbolic_range_eV": 0.0, "absorption_of_a_small_sphere_in_water_um2_per_um3": {"400 to 700 nm": 36, "700 to 1350 nm": 8.3}, "mean_interband_ε2_from_800_to_2500_nm": 12}, "ground_state": {"method": "r²SCAN", "program": "dft", "energy_above_hull_meV_per_atom": 11, "magnetic_order": "none"}, "notes_on_the_results": {"notes": ["The free electrons' plasma energy is 4.65 eV (5.0 at 3° from a, 4.9 along b and 3.9 nearly perpendicular to the ab plane). The plasmon is given for light polarised in the direction in which the crystal conducts best. With the transitions between bands, the lowest plasmon lies at 2.34 eV, where that polarisation's ε₁ rises through zero and ε₂, with the free electrons' part, is 1.2.", "Up to 8 eV, the mean ε₂ of the transitions between bands has local peaks of 21 at 0.9 eV and 7.5 at 6.4 eV. For light polarised in the direction in which the crystal conducts best, the ε₂ of the transitions between bands is already over 1 at 0.3 eV, the lowest energy that is looked at, so no onset is given. It is over 1 at the plasmon, so no clear window, in which it would stay under 1, opens there.", "At 633 nm, by axis, ε is −3.7 + 3.8i nearly perpendicular to the ab plane, −3.4 + 1.6i at 10° from a and −3.2 + 1.5i along b. Depending on the polarisation, the reflectance runs from 56 to 71%, a contrast of 15 points.", "Between 0.5 and 5 eV, a small sphere of it in water absorbs with its most prominent peak at 1.96 eV, where its cross-section for each volume is 108 μm² per μm³ and ε is −3.4 + 1.5i for the polarisation that absorbs most. The sphere's plasmon needs ε₁ near −3.5 and a small ε₂.", "From 7.18 eV to 8 eV, the highest that is looked at, ε₁ is negative for one polarisation and positive for another, and that is the widest of several such stretches. But to count as hyperbolic it has to be larger in size than ε₂ in both, and no such range is 0.05 eV wide. Within that stretch it comes nearest at 7.65 eV, where ε is −0.43 + 5.7i along b and 0.42 + 5.7i at 32° from a."]}, "run_times": {"this_property": ["r²SCAN single point with independent-particle optics (8 atoms, 336 k-points, 168-point k-mesh for the optics, 111 bands, k·p interpolation between the k-points): 84 s on 4 vCPUs (AMD EPYC)."]}}